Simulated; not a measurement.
{"formula": "NaMn(CO3)2", "space_group": "P-1", "property": "magnetocrystalline anisotropy and orbital moments", "method": {"name": "r²SCAN with spin–orbit coupling, in the projected form, by second variation", "program": "dft", "known_error": "Our tests hardly cover such a crystal, and so don't give its error. r²SCAN has no unique form for spins that can tilt. On 60 random magnets with small cells, in the DFT code but with older PAW data and coarser k-meshes, the spin–orbit part in its multicollinear form, which we trust less, differed from the projected form's by a median of 21%, and had the other sign for 6. In the projected form, second variation came within 10% of self-consistent runs for 56 of the 58 of those that had both."}, "notes": ["None of the insulators with first-row d³ or high-spin d⁵ ions that we set against measurement had a measured anisotropy over 0.3 meV per magnetic atom. Where the calculated one was larger, PBE and r²SCAN have differed by as much as a factor of two or three.", "The anisotropy is for 0 K, and includes the dipolar energy. We haven't tested the orbital moments against measurements.", "An element's sites are numbered as they come in the structure.", "The remaining notes are on the crystal's structure and ground state.", "In our tests on oxides, the gap in r²SCAN with a U missed measured ones by 0.5 eV on average, and was about as often too wide as too narrow.", "r²SCAN+U can choose the wrong magnetic order, or give one to a crystal that really has none."], "caution": "Some of these results are doubtful; see the notes after them.", "structure": {"cell": {"a": 4.626, "b": 4.785, "c": 5.907, "alpha": 91.31, "beta": 111.52, "gamma": 118.05}, "sites": [["Na", "1a", 0, 0, 0], ["Mn", "1g", 0, 0.5, 0.5], ["C", "2i", 0.4832, 0.2518, 0.7162], ["O", "2i", 0.223, 0.2888, 0.7173], ["O", "2i", 0.2378, 0.4968, 0.2889], ["O", "2i", 0.4672, 0.9839, 0.7325]], "relaxed_in": "r²SCAN+U (U = 1.7 eV on Mn)", "starting_structure": "a calculated one, made by putting other elements into a structure from the Materials Project or the Crystallography Open Database and relaxing it with the learned potential PET-OMat"}, "values": {"anisotropy_constant_MJ_per_m3": 1.01, "anisotropy_energy_meV_per_magnetic_atom": 0.66, "easy_axis": "[0.88 1 0.49]", "hard_axis": "[0.79 −0.77 1]", "direction_is_clear_of_the_known_error": null, "orbital_moments_μB": {"spins along [0.88 1 0.49]": {"Mn": -0.022}, "spins along [1 0.03 −0.51]": {"Mn": -0.003}}}, "ground_state": {"method": "r²SCAN+U", "program": "dft", "energy_above_hull_meV_per_atom": 0, "magnetic_order": "antiferromagnetic"}, "notes_on_the_results": {"notes": ["In the calculated order, spins are parallel out to 4.63 Å, and opposed in all of the Mn–Mn pairs at 4.78 Å and in all at 4.85 Å. The real crystal's pattern can be another.", "These values may be far off, even in sign, since it is an insulator whose Mn has 4 of one spin's d orbitals, and none of the other's, over 80% full.", "Spin–orbit coupling is added to the collinear state by second variation. In r²SCAN the spin moments within atomic spheres are Mn ±3.36, O3 ±0.03 μB. This calculation leaves out the U, so its moments and gap differ from the ground state's. Without spin–orbit coupling, and on a rough k-mesh, the gap is about 1.3 eV.", "The easiest direction comes out as [0.88 1 0.49]. Spins along [1 0.03 −0.51] cost 0.66 meV per magnetic atom more, and along [0.79 −0.77 1], the hardest, 0.69. The barrier between the first two is K = 1.01 MJ/m³.", "In meV per magnetic atom, the energy along [1 0.03 −0.51] less that along [0.88 1 0.49] is made of +0.67 from spin–orbit coupling in second variation and −0.01 from the dipolar fields between the atoms (without a sample's shape). Half the change in each element's spin–orbit energy is Na +0.00, Mn +0.69, C +0.00, O −0.02. That splits what two elements cause together equally between them, and would add up to the first part if second order were exact.", "Orbital moments are means over a site's atoms, projected on orthogonalised (Löwdin) atomic orbitals, in second variation, and positive where parallel to the atom's spin.", "The dipolar part is summed over the spin density of the run without spin–orbit coupling. It leaves out each atom's field on itself, taking an atom to be all the points that lie nearest to it. With touching spheres as the atoms, it would be +0.00 meV per magnetic atom, in place of −0.01.", "In its projected form, r²SCAN sees the spin density only along the direction that is being tested, so a tilt of the spins away from that direction has no exchange field.", "The finest k-mesh has 432 points, with a smearing of 0.05 eV. The directions are compared by their free energies at that smearing. The PAW data and the cutoff, of 594 eV, are the defaults of the DFT code."]}, "run_times": {"this_property": ["r²SCAN single point (20 atoms, 54 k-points, spin-polarised): 28 s on 4 vCPUs (Intel Xeon).", "NumPy and SciPy, dipolar sum over the spin density: 14 s on 4 vCPUs (Intel Xeon).", "r²SCAN single point with force-theorem magnetic anisotropy, continued from the converged state (20 atoms, 54 k-points, 432-point k-mesh for the non-self-consistent bands, spin-polarised): 5.3 min on 4 vCPUs (Intel Xeon).", "Together these used 24 vCPU-minutes."]}}